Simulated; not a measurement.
{"formula": "Ag3ZnAl2", "space_group": "Imma", "property": "orbital make-up of the electronic states", "method": {"name": "r²SCAN, with Löwdin's projections of the states", "program": "our DFT code", "known_error": "In our tests on 61 crystals, our DFT code and VASP agreed within 0.05 eV on a centre and 1 point on a share nine times in ten, but another choice of orbitals often changes a share by 10 to 60% of itself, and typically moves a centre by 0.1 eV, or by 0.3 for an early metal's d and 0.7 for a metal's p."}, "notes": ["Our DFT code projects the states on free atoms' orbitals, made orthogonal by Löwdin's method, and our own script averages over energy, so counts and shares are approximate.", "A shell's centre is the mean energy of the middle 80% of its filled states, over all its element's atoms, and its marks are the means around their 10% and 90% points. Its count includes its share of the bonds, so a formally empty shell has one too.", "In our tests against measurement (in arXiv:1505.05245 and arXiv:2007.11150), r²SCAN put the d states of Zn and Cd 1.6 to 3.2 eV too high.", "Energies are from the Fermi level, and states are counted down to −12 eV, or −17 for Zn 3d and Al 3p. A shell may have gaps between its marks, so its centre is a mean and needn't be a level. Weight in a distant band can pull a mark far out, and the centre too.", "Densities of states are of both spins, and are converged to about 5%, except beside narrow peaks and in dips. Those at the Fermi level are averaged over about 0.1 eV, so beside a steep edge they take in its tail."], "caution": "Some of these results are doubtful; see the notes after them.", "structure": {"cell": {"a": 4.069, "b": 7.694, "c": 12.278}, "sites": [["Ag", "4a", 0, 0, 0], ["Ag", "8h", 0, 0.0022, 0.3335], ["Zn", "4e", 0, 0.25, 0.8309], ["Al", "4e", 0, 0.25, 0.1647], ["Al", "4e", 0, 0.25, 0.5045]], "relaxed_in": "r²SCAN", "starting_structure": "a calculated one from the Alexandria database"}, "values": {"filled_shells": {"Ag 4d": {"electrons_per_atom": 9.8, "centre_eV": -5.93, "lower_mark_eV": -7.2, "upper_mark_eV": -4.7}, "Zn 3d": {"electrons_per_atom": 10.0, "centre_eV": -8.07, "lower_mark_eV": -8.3, "upper_mark_eV": -7.3}, "Al 3p": {"electrons_per_atom": 2.7, "centre_eV": -4.07, "lower_mark_eV": -8.1, "upper_mark_eV": -0.8}}, "states_at_the_fermi_level_per_eV_per_atom": 0.28, "mean_states_per_eV_per_atom_in_ranges_from_the_fermi_level": {"−1.5 to 0 eV": 0.26, "−0.3 to 0 eV": 0.25, "0 to 0.3 eV": 0.28, "0 to 1.5 eV": 0.31}, "shares_at_the_fermi_level_percent": {"Al 3p": 37, "Ag 4d": 11, "the rest": 51}, "states_at_the_fermi_level_per_eV_per_atom_of_its_element": {"Ag 4d": 0.064, "Zn 3d": 0.005, "Al 3p": 0.31}}, "ground_state": {"method": "r²SCAN", "program": "our DFT code", "energy_above_hull_meV_per_atom": 51, "magnetic_order": "none"}, "notes_on_the_results": {"notes": ["Within 1.5 eV of the Fermi level the density of states, per eV and atom and averaged over about 0.1 eV, is highest (0.34) at +0.65 eV. Within 1.5 eV of the Fermi level it is lowest (0.22) at −0.35 eV.", "The rest of the states lies in shells that aren't named, such as most elements' outer s, or in no orbital, as between the atoms. At the Fermi level it is so large that the named shells are a poor description. Most metals' empty p shells aren't projected on, so their neighbours' counts and shares take in part of that weight.", "The remaining notes are on the crystal's structure and ground state.", "Another structure of this formula, one from Alexandria in space group Pmmn, lies 41 meV per atom below the crystal."]}, "run_times": {"this_property": ["Our DFT code, r²SCAN single point with density of states (12 atoms, 10×10×10 k-mesh, 18×18×18 k-mesh for the density of states): 1.9 min on 16 vCPUs (Intel Xeon)."]}}